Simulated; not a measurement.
{"formula": "Na3AlP2", "space_group": "Ibam", "property": "lattice thermal conductivity", "of": {"temperature_K": 300}, "method": {"name": "the phonons' Boltzmann equation with three-phonon, four-phonon and isotope scattering, and wave-like tunnelling between branches, on forces from r²SCAN", "program": "The DFT code, phono3py 4.13 and FourPhonon 1.3, with our own scripts for the force constants", "known_error": "In our test of r²SCAN near 300 K on 7 crystals with such strongly damped phonons, it was typically a factor of 1.4 from the measured value, and mostly too low."}, "notes": ["The conductivity is a mean over directions, for the perfect lattice as it is at 0 K, whether or not that survives to this temperature.", "The force constants were fitted to the forces in 118 randomly displaced supercells, with Born charges found by perturbation theory with r²SCAN.", "The strongest bonds set the cubic forces' share, which says little of a loosely held atom.", "The carriers' medians are weighted by the heat that each mode carries, and that of the free path needn't be the product of the other two. These medians follow whichever modes still carry the heat, so more scattering can raise them.", "Branches are counted from the lowest at each wavevector.", "The phonons' mesh has 810 wavevectors, and a listed mode's share of the heat is that of all its equivalent wavevectors together. The modes nearest Γ also stand for the longer waves that the mesh misses, so their shares, and those of the lowest frequencies, depend on the mesh. The four-phonon rates are sampled at random, so the lifetime and share of a mode that is scattered mostly that way can be far off.", "Tunnelling between branches is in the conductivity, and is left out of the shares of the heat and of the medians.", "An element's sites are numbered in the order in which the structure lists them.", "Wavevectors q are in the reciprocal axes of the conventional cell.", "The remaining notes are on the crystal's structure and ground state.", "The gap in r²SCAN is typically 20 to 30% too narrow, by our tests."], "caution": "Some of these results are doubtful; see the notes after them.", "structure": {"cell": {"a": 6.758, "b": 13.198, "c": 6.003}, "sites": [["Na", "4a", 0, 0, 0.25], ["Na", "8j", 0.1881, 0.3091, 0], ["Al", "4b", 0.5, 0, 0.25], ["P", "8j", 0.1975, 0.6013, 0]], "relaxed_in": "r²SCAN", "starting_structure": "a measured one from the Crystallography Open Database"}, "values": {"conductivity_W_per_m_K": 1.5, "conductivity_by_axis_W_per_m_K": {"a": 1.3, "b": 1.4, "c": 1.9}, "isotopically_pure_conductivity_W_per_m_K": 1.5, "conductivity_in_100_nm_grains_W_per_m_K": 1.3, "conductivity_by_axis_within_one_100_nm_grain_W_per_m_K": {"a": 1.1, "b": 1.1, "c": 1.8}, "frequency_below_which_heat_is_carried_in_100_nm_grains_cm-1": {"50%": 88, "90%": 291}, "percent_of_heat_by_the_lowest_three_branches_in_100_nm_grains": 43, "lattice_thermal_diffusivity_mm2_per_s": 0.91, "isochoric_heat_capacity_MJ_per_m3_K": 1.7, "heat_carriers": {"median_free_path_nm": 4.0, "median_speed_km_per_s": 2.4, "median_lifetime_ps": 1.9, "percent_of_heat_capacity_that_carries_half_the_heat": 2.6}, "frequency_below_which_heat_is_carried_cm-1": {"50%": 70, "90%": 260}, "percent_of_heat_by_frequency_cm-1": {"0 to 50": 40, "50 to 100": 20, "100 to 150": 11, "150 to 200": 11, "200 to 250": 8, "250 to 300": 3, "300 to 350": 3, "350 to 400": 4, "over 400": 1}, "percent_of_heat_by_branch": {"1": 18, "2": 20, "3": 13, "4": 2, "5": 3, "6": 3, "7 to 36": 40}, "modes_that_carry_the_most_heat": [{"branch": 3, "at": "q = (0, 1/5, 0)", "equivalent_wavevectors": 2, "frequency_cm-1": 28, "speed_km_per_s": 5.5, "lifetime_ps": 27, "percent_of_heat": 4.1}, {"branch": 2, "at": "q = (0, 1/5, 0)", "equivalent_wavevectors": 2, "frequency_cm-1": 18, "speed_km_per_s": 3.5, "lifetime_ps": 36, "percent_of_heat": 2.2}, {"branch": 2, "at": "q = (0, 1/5, 1/9)", "equivalent_wavevectors": 4, "frequency_cm-1": 27, "speed_km_per_s": 3.3, "lifetime_ps": 19, "percent_of_heat": 2.1}, {"branch": 1, "at": "q = (1/9, 0, 0)", "equivalent_wavevectors": 2, "frequency_cm-1": 19, "speed_km_per_s": 3.3, "lifetime_ps": 34, "percent_of_heat": 2.1}, {"branch": 3, "at": "q = (1/9, 0, 0)", "equivalent_wavevectors": 2, "frequency_cm-1": 23, "speed_km_per_s": 4.2, "lifetime_ps": 20, "percent_of_heat": 2.1}, {"branch": 2, "at": "q = (0, 0, 1/9)", "equivalent_wavevectors": 2, "frequency_cm-1": 21, "speed_km_per_s": 3.3, "lifetime_ps": 28, "percent_of_heat": 2.0}, {"branch": 1, "at": "q = (1/9, 1/5, 0)", "equivalent_wavevectors": 4, "frequency_cm-1": 18, "speed_km_per_s": 2.5, "lifetime_ps": 33, "percent_of_heat": 1.9}, {"branch": 2, "at": "q = (1/9, 0, 0)", "equivalent_wavevectors": 2, "frequency_cm-1": 20, "speed_km_per_s": 3.4, "lifetime_ps": 25, "percent_of_heat": 1.7}], "heat_capacity_weighted_anharmonic_linewidth_percent_of_frequency": 4.9, "cubic_forces_at_classical_thermal_displacements_percent_of_harmonic": 22, "four_phonon_percent_of_heat_carrying_phonons_scattering": 19, "tunnelling_percent_of_conductivity": 22}, "ground_state": {"method": "r²SCAN", "program": "dft", "energy_above_hull_meV_per_atom": 0, "magnetic_order": "none"}, "notes_on_the_results": {"notes": ["The conductivity would be 26% higher without four-phonon scattering, and unchanged in the relaxation-time approximation.", "Our own correction for the longest sound waves, which phono3py's mesh samples poorly, gives 8% of the conductivity.", "The grains' walls are taken to scatter every phonon. The conductivity in grains includes 0.34 W/(m K) of tunnelling, which was calculated again with the walls' scattering added to the modes' widths. The values by axis within one grain include tunnelling.", "Tunnelling isn't calculated again for the mean values without four-phonon scattering and with one isotope of each element, but is held at 0.34 W/(m K).", "By the fitted force constants, the lowest optical mode at Γ is 69 cm⁻¹, moving the atoms mostly along c, with 78% of its kinetic energy on Na (71% on Na2) and 17% on P; and the lowest mode of the waves that double the cell, at q = (1/2, 1/2, 0), is 45 cm⁻¹, with 77% of its kinetic energy on Na (49% on Na2 and 29% on Na1) and 23% on P. A mode can be low because its atoms are heavy, so these shares needn't show which atom is held most loosely.", "At 300 K its phonons are strongly damped. Heat then also shifts their frequencies, which is left out, and can change the value by a third or more.", "A separate calculation of its harmonic spectrum, by frozen waves, found no imaginary mode at its own wavevectors."]}, "run_times": {"this_property": ["Drawing of randomly displaced supercells: 2 s on 4 vCPUs (AMD EPYC).", "r²SCAN single point, 94 runs: from 6 s (60 atoms, 4 k-points) to 17 s (60 atoms, 2×2×2 k-mesh) on 16 vCPUs, summing to 14 min.", "r²SCAN single point, 28 runs: from 13 s to 21 s (both of those: 36 atoms, 2×2×2 k-mesh) on 4 vCPUs, summing to 7.5 min.", "r²SCAN DFPT permittivity and Born charges with their ground state (12 atoms, 48 k-points, further k-points of its own for the field's response): 11 s on 16 vCPUs (AMD EPYC).", "phono3py and FourPhonon, phonon Boltzmann transport with three-phonon scattering and randomly sampled four-phonon processes, after a fit of force constants to given forces (12 atoms, 810 three-phonon q-points): 3.4 min on 16 vCPUs (AMD EPYC).", "Together these used 5.2 vCPU-hours."]}}